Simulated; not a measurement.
{"formula": "Co3(AsO4)2·8H2O", "space_group": "C2/m", "property": "magnetic ground state among collinear orders", "method": {"name": "r²SCAN+U+rVV10 (U = 2.3 eV on Co)", "program": "dft", "known_error": "On oxides and halides with a U in our tests, it told rightly whether a magnet has a net moment or is an antiferromagnet in 158 of 184, missed measured ordered moments by 0.3 μB on average, and gave an order to 10 of 11 that really have none. Its competing phases and elements may have used any of our builds. Put on one zero, their energies agreed within 0.13 meV per atom in nine of ten, but about one magnetic run in fifty ended in another state."}, "notes": ["The moments are spins alone, and a site's is that within a sphere whose radius is about 0.4 of its atom's shortest bond.", "A label such as Co1 counts that element's sites, in the structure's order.", "In our tests on oxides, the gap in r²SCAN with a U missed measured ones by 0.5 eV on average, and was about as often too wide as too narrow."], "caution": "Some of these results are doubtful; see the notes after them.", "structure": {"cell": {"a": 10.19, "b": 13.077, "c": 4.734, "beta": 105.23}, "sites": [["Co", "2a", 0, 0, 0], ["Co", "4g", 0, 0.382, 0], ["H", "8j", 0.0339, 0.2115, 0.2807], ["H", "8j", 0.1244, 0.0816, 0.6401], ["H", "8j", 0.125, 0.2942, 0.487], ["H", "8j", 0.1881, 0.1319, 0.9496], ["As", "4i", 0.3167, 0, 0.3741], ["O", "4i", 0.149, 0, 0.3796], ["O", "4i", 0.4064, 0, 0.7287], ["O", "8j", 0.1001, 0.1157, 0.8069], ["O", "8j", 0.0993, 0.2668, 0.2867], ["O", "8j", 0.157, 0.3891, 0.7881]], "relaxed_in": "r²SCAN+U+rVV10 (U = 2.3 eV on Co)", "starting_structure": "a calculated one from the Materials Project"}, "values": {"magnetic_order": "ferrimagnetic", "kind_of_order_is_decided_in_this_method": false, "net_moment_μB_per_formula_unit": 3.0, "magnetisation_T": 0.11, "site_moments_μB": {"Co1": 2.61, "Co2": [2.63, -2.63], "O1": 0.04}, "list_of_orders": [{"order": "spins opposed in none of the Co2–Co2 pairs at 3.08 Å, all of the Co1–Co1 pairs at 4.74 Å, none of the Co1–Co2 pairs at 5.00 Å and none at 5.32 Å", "energy_meV_per_magnetic_atom": -2.8}, {"order": "spins opposed in none of the Co2–Co2 pairs at 3.08 Å, all of the Co1–Co1 pairs at 4.74 Å, all of the Co1–Co2 pairs at 5.00 Å and none at 5.32 Å", "energy_meV_per_magnetic_atom": -2.6}, {"order": "spins opposed in all of the Co2–Co2 pairs at 3.08 Å, none of the Co1–Co1 pairs at 4.74 Å, all of the Co1–Co2 pairs at 5.00 Å and half at 5.32 Å", "energy_meV_per_magnetic_atom": -2.0}, {"order": "the ground state's order (spins opposed in all of the Co2–Co2 pairs at 3.08 Å, none of the Co1–Co1 pairs at 4.74 Å, half of the Co1–Co2 pairs at 5.00 Å and half at 5.32 Å)", "energy_meV_per_magnetic_atom": -2.0}, {"order": "parallel spins", "energy_meV_per_magnetic_atom": 0}]}, "ground_state": {"method": "r²SCAN+U+rVV10", "program": "dft", "energy_above_hull_meV_per_atom": 0}, "notes_on_the_results": {"notes": ["By their coarse meshes of k-points, the list's energies can be several meV off.", "The magnetic order is undecided, since the lowest states are too close to rank with confidence. One of them has opposed spins and no net moment, and the values are for another. Spins are opposed in all of the Co2–Co2 pairs at 3.09 Å.", "No state is clearly lower than this one, of those found from 15 collinear starts. The list's distances and energies, per Co, are from rougher runs with fewer k-points, on the structure relaxed from parallel spins. With the two compared states relaxed and with the full k-points, this state lies 2.0 meV per Co below parallel spins. The list leaves out further states, from −2.0 up.", "The electrons with a U may settle in several states, and this is the lowest that a search found in this cell."]}}